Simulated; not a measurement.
{"formula": "CaMgSiO4", "space_group": "Pnma", "property": "relaxed structure and ground state", "method": {"name": "RPBE", "program": "dft", "in_general": "The crystal is relaxed with density functional theory in a plane-wave PAW code, using RPBE, a GGA functional, with spin. DFT starts from a learned potential's guess (PET-MAD or PET-OMat) where that lies near the starting structure, and from the starting structure too where the guess goes far. A few collinear magnetic orders are tried wherever a moment survives, and the relaxation keeps the starting symmetry unless such an order lowers it. All this is at 0 K, for perfectly ordered crystals, without zero-point energy, spin–orbit coupling, a Hubbard U or long-range dispersion forces."}, "values": {"volume_Å3_per_atom": 12.97, "density_g_per_cm3": 2.86, "formation_energy_eV_per_atom": -2.796, "band_gap_eV": 4.69, "least_direct_gap_eV": 4.69, "magnetic_order": "none"}, "structure": {"cell": {"a": 11.365, "b": 6.498, "c": 4.916}, "sites": [["Ca", "4c", 0.2218, 0.25, 0.48], ["Mg", "4a", 0, 0, 0], ["Si", "4c", 0.4182, 0.25, 0.9083], ["O", "4c", 0.0499, 0.25, 0.7484], ["O", "4c", 0.4217, 0.25, 0.242], ["O", "8d", 0.1474, 0.5456, 0.2708]], "relaxed_in": "RPBE", "starting_structure": "a measured one from the Crystallography Open Database", "before_relaxation": {"space_group": "Pnma", "cell": {"a": 11.11, "b": 6.389, "c": 4.828}, "sites": [["Ca", "4c", 0.2232, 0.25, 0.4775], ["Mg", "4a", 0, 0, 0], ["Si", "4c", 0.4184, 0.25, 0.911], ["O", "4c", 0.051, 0.25, 0.746], ["O", "4c", 0.4223, 0.25, 0.2457], ["O", "8d", 0.1475, 0.5457, 0.2733]]}}, "measured": ["Measured at an unlisted temperature: a = 11.110 Å, b = 6.389 Å and c = 4.828 Å (Pilati et al., Acta Crystallographica B, 1995; COD 2101344). The relaxed volume is 5.9% larger. In the measured cell, the relaxed fractional coordinates put every atom within 0.02 Å of its measured place."], "notes_on_the_results": {"notes": ["Relaxed CaMgSiO₄: space group Pnma, 28 atoms in the primitive cell, 12.97 Å³ per atom, 2.86 g/cm³", "Neighbours: Ca has 6 O at 2.34 to 2.56 Å [CaO₆ octahedron, angles 66 to 111°]. Mg has 6 O (2 at 2.12, 2 at 2.16 and 2 at 2.24 Å) [MgO₆ octahedron, angles 75 to 105°]. Si has 4 O (1 at 1.64, 2 at 1.67 and 1 at 1.68 Å) [SiO₄ tetrahedron, angles 102 to 116°]. O1 has 1 Si at 1.68 Å, 2 Mg at 2.12 Å and 1 Ca at 2.36 Å. O2 has 1 Si at 1.64 Å, 2 Mg at 2.24 Å and 1 Ca at 2.56 Å. O3 has 1 Si at 1.67 Å, 1 Mg at 2.16 Å and 2 Ca at 2.34 and 2.45 Å. The shortest Mg–Si distance is 2.74 Å, Ca–Si 3.07 Å, Mg–Mg 3.25 Å, Ca–Mg 3.56 Å and Si–Si 3.85 Å.", "Formation energy: −2.796 eV per atom, from fcc Ca (space group Fm-3m), hcp Mg (space group P6_3/mmc), Si (space group Fd-3m) and O₂ molecules.", "Magnetism: no moments survive from a start with parallel spins.", "Band gap (RPBE): 4.69 eV, direct, at Γ. The valence bands are as high at a point near k = (0, 0, 0.39), to within 0.01 eV. Here k is in the reciprocal axes of the conventional cell."]}, "run_times": {"this_calculation": ["RPBE single point, 2 runs (28 atoms): 31 s (24 k-points, spin-polarised) and 43 s (120 k-points) on 4 vCPUs (Intel Xeon).", "RPBE relaxation (28 atoms, 24 k-points, 7 steps): 36 s on 4 vCPUs (Intel Xeon).", "RPBE single point with band energies (28 atoms, 24 k-points, bands at 66 k-points): 34 s on 16 vCPUs (Intel Xeon).", "RPBE single point with band energies (28 atoms, 24 k-points, bands at 11 k-points): 14 s on 4 vCPUs (Intel Xeon).", "Together these used 17 vCPU-minutes."]}}